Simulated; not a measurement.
{"formula": "CsDyCdSe3", "space_group": "Cmcm", "property": "relaxed structure and ground state", "method": {"name": "RPBE", "program": "our DFT code", "in_general": "The crystal is relaxed with density functional theory in our DFT code, a plane-wave PAW code, using RPBE, a GGA functional, with spin. DFT starts from a learned potential's guess (PET-MAD or PET-OMat) where that lies near the starting structure, and from the starting structure too where the guess goes far. A few collinear magnetic orders are tried wherever a moment survives, and the relaxation keeps the starting symmetry unless such an order lowers it. All this is at 0 K, for perfectly ordered crystals, without zero-point energy, spin–orbit coupling, a Hubbard U or long-range dispersion forces.", "caveats": ["Holding 4f in the core can leave false steps in formation energy against La and Lu, which keep it in the valence. We haven't measured them in RPBE. A frozen 4f shell overstates the lanthanides' contraction. In our r²SCAN tests against measured cells, insulators' volumes were typically 2% too large with Pr or Nd and 1 to 2% too small with Dy to Tm, against 0.5% too large with Y, La or Lu.", "Our PAW files hold the 4f electrons of Dy in the core, as those of a trivalent ion, so its 4f moments and levels are left out unless a method treats that shell by name."]}, "notes": ["Dy is calculated as trivalent, with its 4f electrons held in the core, so their moment and levels are left out. Its PAW file is pslibrary's, regenerated by Quantum ESPRESSO 7.5's atomic code with an added f projector that was set by agreement with VASP.", "Holding 4f in the core can leave false steps in formation energy against La and Lu, which keep it in the valence. We haven't measured them in RPBE. A frozen 4f shell overstates the lanthanides' contraction. In our r²SCAN tests against measured cells, insulators' volumes were typically 2% too large with Pr or Nd and 1 to 2% too small with Dy to Tm, against 0.5% too large with Y, La or Lu."], "structure": {"cell": {"a": 4.37, "b": 16.929, "c": 11.391}, "sites": [["Cs", "4c", 0, 0.2558, 0.25], ["Dy", "4a", 0, 0, 0], ["Cd", "4c", 0, 0.538, 0.25], ["Se", "4c", 0, 0.9416, 0.25], ["Se", "8f", 0, 0.3872, 0.5466]], "relaxed_in": "RPBE", "starting_structure": "a measured one from the Crystallography Open Database", "before_relaxation": {"space_group": "Cmcm", "cell": {"a": 4.242, "b": 15.827, "c": 11.083}, "sites": [["Cs", "4c", 0, 0.2574, 0.25], ["Dy", "4a", 0, 0, 0], ["Cd", "4c", 0, 0.5417, 0.25], ["Se", "4c", 0, 0.9402, 0.25], ["Se", "8f", 0, 0.3798, 0.5453]]}}, "values": {"volume_Å3_per_atom": 35.11, "density_g_per_cm3": 5.08, "formation_energy_eV_per_atom": -1.334, "band_gap_eV": 2.15, "least_direct_gap_eV": 2.15, "magnetic_order_without_4f_moments": "none"}, "measured": ["Measured at 153 K: a = 4.242 Å, b = 15.827 Å and c = 11.083 Å (Mitchell et al., Inorganic Chemistry, 2003; COD 4313794). The relaxed volume is 13.2% larger. In the measured cell, the relaxed fractional coordinates put every atom within 0.12 Å of its measured place."], "notes_on_the_results": {"notes": ["Relaxed CsDyCdSe₃: space group Cmcm, 12 atoms in the primitive cell, 35.11 Å³ per atom, 5.08 g/cm³", "Neighbours: Cs has 8 Se (2 at 3.83, 4 at 4.00 and 2 at 4.05 Å). Dy has 6 Se (4 at 2.95 and 2 at 3.01 Å) [DySe₆ octahedron, angles 84 to 96°]. Cd has 4 Se (2 at 2.64 and 2 at 2.73 Å) [CdSe₄ tetrahedron, angles 107 to 123°]. Se1 has 2 Cd at 2.73 Å (107° apart), 2 Dy at 3.01 Å and 2 Cs at 3.83 Å. Se2 has 1 Cd at 2.64 Å, 2 Dy at 2.95 Å and 3 Cs (2 at 4.00 and 1 at 4.05 Å). The shortest Dy–Cd distance is 3.65 Å.", "Formation energy: −1.334 eV per atom, from bcc Cs (space group Im-3m), hcp Dy (space group P6_3/mmc), hcp Cd (space group P6_3/mmc) and trigonal Se (space group P3_121).", "Magnetism: no moments survive from a start with parallel spins. Dy's 4f moment is left out, since its 4f electrons are held in the core.", "Band gap (RPBE): 2.15 eV, direct, at Γ."]}, "run_times": {"this_calculation": ["Our DFT code, RPBE single point (12 atoms, 24 k-points, spin-polarised): 28 s on 4 vCPUs (AMD EPYC).", "Our DFT code, RPBE relaxation, 2 runs (12 atoms, 24 k-points): 19 s (3 steps) and 68 s (9 steps) on 4 vCPUs (AMD EPYC).", "Our DFT code, RPBE relaxation (12 atoms, 120 k-points, 2 steps): 10 s on 16 vCPUs (AMD EPYC).", "Our DFT code, RPBE single point with band energies, 2 runs (12 atoms, 24 k-points): 9 s (bands at 4 k-points) and 22 s (bands at 48 k-points) on 4 vCPUs (AMD EPYC).", "Together these used 12 vCPU-minutes."]}}